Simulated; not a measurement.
{"formula": "MnFe5Al4", "space_group": "Pmm2", "property": "relaxed structure and formation energy", "method": {"name": "r²SCAN", "program": "dft", "known_error": "On magnetic metals in our tests, it missed measured formation enthalpies by 0.08 eV per atom and volumes by 2% on average. Its competing phases and elements may have used one too. Put on one zero, their energies agreed within 0.13 meV per atom in nine of ten, but about one magnetic run in fifty ended in another state."}, "notes": ["A learned potential took the relaxation's first steps, and DFT finished it. No distortion of lower symmetry was looked for, except any that an order of spins or orbitals brings, so the crystal may be unstable against one.", "The hull is built from a list of measured and predicted phases of these elements, in the same method. Most of those were relaxed by a learned potential and then loosely by DFT, which in a few left the potential's cell as it was.", "In our tests the cohesive energies of 22 transition metals missed by 0.4 eV per atom on average, and a compound carries its elements' errors in proportion.", "The states at the Fermi level are averaged over about 0.1 eV.", "A label such as Fe1 counts that element's sites, in the structure's order.", "The formation energy is relative to antiferromagnetic δ-Mn (lower in r²SCAN than its usual form), ferromagnetic bcc Fe and fcc Al.", "r²SCAN puts the magnetic metals Cr, Fe and Co too low in energy beside many of their compounds, so one that has been made can seem unstable, most of all where that element is among its competing phases. In our tests, the formation energies of CoSb, Co₂P, Zr₂Co, HfCo₂, FeGe, FeSi and Cr₃Si lay about 0.1 to 0.2 eV per atom above measured ones, but those of Pt's alloys with Cr or Fe (CrPt₃, FePt, FePt₃ and Fe₃Pt) lay about as far below.", "r²SCAN can give a metal moments that are too large, or that the real one lacks, and can choose the wrong order."], "caution": "Some of these results are doubtful; see the notes after them.", "structure": {"cell": {"a": 2.622, "b": 13.083, "c": 3.736}, "sites": [["Mn", "1a", 0, 0, 0], ["Fe", "1d", 0.5, 0.5, 0.4953], ["Fe", "2h", 0.5, 0.1012, 0.4947], ["Fe", "2h", 0.5, 0.3004, 0.4968], ["Al", "2g", 0, 0.1976, 0.997], ["Al", "2g", 0, 0.3993, 0.9954]], "relaxed_in": "r²SCAN", "before_relaxation": {"source": "a calculated one from the Alexandria database", "space_group": "P4/mmm", "cell": {"a": 2.852, "c": 14.349}, "sites": [["Mn", "1a", 0, 0, 0], ["Fe", "1d", 0.5, 0.5, 0.5], ["Fe", "2h", 0.5, 0.5, 0.0942], ["Fe", "2h", 0.5, 0.5, 0.2971], ["Al", "2g", 0, 0, 0.198], ["Al", "2g", 0, 0, 0.3985]]}}, "values": {"formation_energy_eV_per_atom": -0.172, "energy_above_hull_meV_per_atom": 81, "cohesive_energy_eV_per_atom": 4.26, "band_gap_eV": 0.0, "states_at_fermi_level_per_eV_per_atom": 0.47, "unenhanced_sommerfeld_coefficient_mJ_per_K2_per_mol_of_atoms": 1.12, "density_g_per_cm3": 5.73, "volume_Å3_per_atom": 12.82, "magnetic_order": "antiferromagnetic", "kind_of_order_is_decided_in_this_method": true, "net_moment_μB_per_formula_unit": 0.0, "dimensions_of_bonding": 3, "is_polar": false, "nearest_neighbours_Å": {"Mn–Al": 2.59, "Fe–Al": 2.6, "Fe–Fe": 2.61}, "neighbours": {"Mn": "2 Al at 2.59 Å, 2 Mn at 2.62 Å and 8 Fe (4 at 2.62 and 4 at 2.65 Å) [cuboctahedron]", "Fe1": "4 Fe (2 at 2.61 and 2 at 2.62 Å) and 8 Al (4 at 2.63 and 4 at 2.64 Å) [cuboctahedron]", "Fe2": "4 Al (2 at 2.60 and 2 at 2.61 Å), 4 Fe (1 at 2.61, 2 at 2.62 and 1 at 2.65 Å) and 4 Mn (2 at 2.62 and 2 at 2.65 Å) [cuboctahedron]", "Fe3": "4 Fe (2 at 2.61 and 2 at 2.62 Å) and 8 Al (2 at 2.62, 2 at 2.63 and 4 at 2.65 Å) [cuboctahedron]", "Al1": "1 Mn at 2.59 Å, 8 Fe (2 at 2.60, 2 at 2.61 and 4 at 2.65 Å) and 3 Al (2 at 2.62 and 1 at 2.64 Å) [cuboctahedron]", "Al2": "8 Fe (2 at 2.62, 4 at 2.63 and 2 at 2.64 Å) and 4 Al (2 at 2.62, 1 at 2.63 and 1 at 2.64 Å) [cuboctahedron]"}, "lowest_mixture_of_other_formulas": [{"formula": "Fe2Al", "space_group": "P-3m1", "share_of_atoms": 0.6, "formation_energy_eV_per_atom": -0.227, "structure_is_from": "Alexandria"}, {"formula": "MnFeAl2", "space_group": "I4/mmm", "share_of_atoms": 0.4, "formation_energy_eV_per_atom": -0.291, "structure_is_from": "our own calculations"}], "energy_above_that_mixture_meV_per_atom": 81}, "notes_on_the_results": {"notes": ["In a separate calculation of its elastic constants at 0 K, a strain lowered the structure's energy, so it came out mechanically unstable. These values are for it undistorted.", "The crystal's structure is within 0.1 Å of space group Pmmm.", "The crystal's relaxation began in space group P4/mmm with 10 atoms in the primitive cell, and didn't keep that symmetry.", "No other structure of this formula was found to lie lower.", "Against the structure on which the magnetic orders were first compared, the lowest one's relaxation strains the crystal by up to 19.6% and shifts atoms by up to 0.09 Å."]}, "run_times": {"relaxation_and_ground_state": ["The learned potential PET-OMat, first guess at the structure, which DFT may not use (10 atoms): 8 s on 4 vCPUs (Intel Xeon).", "r²SCAN single point, 45 runs (spin-polarised): from 8 s (10 atoms, 392 k-points, light settings) to 1.7 min (10 atoms, 864 k-points) on 4 vCPUs, summing to 23 min.", "r²SCAN single point, 9 runs (20 atoms, spin-polarised): from 7 s (144 k-points, light settings) to 73 s (360 k-points) on 16 vCPUs, summing to 3.4 min.", "r²SCAN single point, 2 runs (20 atoms, spin-polarised): 4 s (360 k-points) and 4 s (432 k-points) on one H100 GPU.", "r²SCAN relaxation, 7 runs (spin-polarised): from 18 s (10 atoms, 288 k-points, 2 steps) to 3.5 min (20 atoms, 160 k-points, 12 steps) on 4 vCPUs (Intel Xeon), summing to 12 min.", "r²SCAN relaxation, 8 runs (spin-polarised): from 20 s (20 atoms, 168 k-points, 4 steps) to 94 s (20 atoms, 160 k-points, 9 steps) on 16 vCPUs, summing to 6.6 min.", "r²SCAN relaxation, 2 runs (20 atoms, 160 k-points, spin-polarised): 8 s (10 steps) and 9 s (16 steps) on one H100 GPU.", "r²SCAN single point, 16 runs (spin-polarised, light settings): from 18 s (10 atoms, 324 k-points) to 6.4 min (10 atoms, 392 k-points) on 4 vCPUs, summing to 48 min.", "r²SCAN single point, 2 runs (20 atoms, 200 k-points, spin-polarised, light settings): 57 s to 5.5 min each on 16 vCPUs.", "r²SCAN single point (20 atoms, 200 k-points, spin-polarised, light settings): 58 s on one H100 GPU.", "r²SCAN single point, with its SCF unconverged (20 atoms, 200 k-points, spin-polarised, light settings): 4.3 min on 4 vCPUs (AMD EPYC 9R45).", "r²SCAN single point with band energies (20 atoms, 360 k-points, bands at 177 k-points, spin-polarised): 5 s on one H100 GPU.", "Together these used 10 vCPU-hours and 88 s of an H100."]}}